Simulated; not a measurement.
{"material": "amorphous Ta₀.₈Y₀.₂O₁.₄N₀.₆ on GaN", "family": "amorphous insulators on GaN and silicon carbide", "design": {"channel": "GaN", "host": "Ta", "guest": "Y", "share": 0.2, "nitrogen": 0.3}, "what": "one periodic stack of amorphous Ta₀.₈Y₀.₂O₁.₄N₀.₆ and GaN(0001), with two interfaces", "formula": "Ga120Ta28Y7H18N143O55", "method": "Quenched from the melt with the learned potential PET-MAD, and partly relaxed in r²SCAN with the channel's inner planes held. The barriers use this stack's line-up, HSE06 edges for the channel, and dielectric-dependent PBE0 edges for the vibrating glass. The channel is two mirrored halves, whose backs are capped with hydrogen and face each other across a gap.", "check_against_measurements": {"summary": "Barriers for holes were compared with 18 photoemission values from three groups, mostly of simple oxides on GaN. A change of insulator within one group's values was 0.63 eV off, against 1.03 eV for predicting no change, but among the metal oxides alone it was hardly better than predicting no change. Barriers for electrons failed the same check (1.6 eV off, no better than no change), and oxynitrides, the interface's own dipole and the other properties are unchecked.", "properties": {"barrier for holes": {"bar": "missed, with an error in a change of 0.63 eV, where 0.5 was allowed and predicting no change gives 1.03", "least_change_taken_as_resolved": "0.65 eV"}}, "failed": {"barrier for electrons": "an error in a change of 1.63 eV, against a bar of 0.50 and 1.60 for predicting no change"}}, "known_limit": "Against 12 measured cases on GaN and SiC, ten of this method's conduction edges were within about 0.8 eV, as often high as low. MgO's was about 3 eV too low, and that of an oxide of Al and Ti 1.5 eV too high. So a change in the barrier for electrons between insulators was no better than predicting none.", "caveats": ["By our own rule, a cell is partly crystallised if its cations' strongest Bragg peak is over half a perfect crystal's. Glassy ones have 0.15 to 0.4 of it, and some lie between.", "The hybrid's gaps of these glasses can miss those of real films by about 2 eV either way. Silica's is 9.9 eV against a measured 8.9 (Afanas'ev and Stesmans, 2000), and MgO's barriers on GaN are 2.3 eV for holes and 0.1 for electrons, against a measured 1.2 and 2.8 (Supardan and colleagues, 2019)."], "against_photoemission": "This very pair wasn't compared. In the check's Ta₂O₅ on GaN, the insulator's conduction edge over the channel's valence edge is 0.78 eV above one group's measured value, and the barrier for holes is 0.44 eV above one group's measured value. Nitrogen moves the valence edge, and this design may miss by another amount.", "quench_ps": 13.8, "partly_crystallised": false, "strongest_bragg_peak_of_the_cations": 0.213, "barriers_ev": {"electrons": 0.608, "holes": 0.226}, "r2scan_gap_at_one_k_point_ev": 2.124, "largest_force_left_ev_angstrom": 0.071, "structure_from_learned_potential": {"lattice_angstrom": [[9.567, 5.524, 0.0], [-9.567, 5.524, 0.0], [0.0, 0.0, 45.746]], "sites_fractional": [["Ga", 0.9973, 0.5032, 0.6113], ["Ga", 0.1612, 0.8312, 0.614], ["Ga", 0.9929, 0.9986, 0.613], ["Ga", 0.1628, 0.3343, 0.6084], ["Ga", 0.3276, 0.6652, 0.6129], ["Ga", 0.3268, 0.1673, 0.6142], ["Ga", 0.494, 0.5003, 0.613], ["Ga", 0.6616, 0.8345, 0.615], ["Ga", 0.5019, 0.0024, 0.6126], ["Ga", 0.6647, 0.3352, 0.6135], ["Ga", 0.8285, 0.6663, 0.6149], ["Ga", 0.8321, 0.1692, 0.6113], ["N", 0.1641, 0.6693, 0.5986], ["N", 0.3313, 0.0011, 0.6016], ["N", 0.1605, 0.1623, 0.5985], ["N", 0.3324, 0.5028, 0.5977], ["N", 0.4981, 0.8346, 0.5993], ["N", 0.4951, 0.3327, 0.5999], ["N", 0.6612, 0.6679, 0.6003], ["N", 0.8262, 0.9985, 0.5991], ["N", 0.6639, 0.169, 0.5983], ["N", 0.8293, 0.5024, 0.5993], ["N", 0.9957, 0.832, 0.5997], ["N", 0.996, 0.336, 0.5967], ["Ga", 0.1668, 0.6672, 0.5563], ["Ga", 0.3331, 0.0001, 0.5573], ["Ga", 0.1658, 0.165, 0.5561], ["Ga", 0.3343, 0.5014, 0.5557], ["Ga", 0.5006, 0.8336, 0.5568], ["Ga", 0.4994, 0.3332, 0.557], ["Ga", 0.6661, 0.6673, 0.5572], ["Ga", 0.832, 0.9993, 0.5566], ["Ga", 0.6664, 0.1671, 0.5562], ["Ga", 0.8326, 0.5005, 0.5566], ["Ga", 0.9992, 0.8327, 0.557], ["Ga", 0.999, 0.3337, 0.5552], ["N", 0.0, 0.5, 0.5426], ["N", 0.1667, 0.8333, 0.5426], ["N", 0.0, 0.0, 0.5426], ["N", 0.1667, 0.3333, 0.5426], ["N", 0.3333, 0.6667, 0.5426], ["N", 0.3333, 0.1667, 0.5426], ["N", 0.5, 0.5, 0.5426], ["N", 0.6667, 0.8333, 0.5426], ["N", 0.5, 0.0, 0.5426], ["N", 0.6667, 0.3333, 0.5426], ["N", 0.8333, 0.6667, 0.5426], ["N", 0.8333, 0.1667, 0.5426], ["Ga", 0.0, 0.5, 0.4998], ["Ga", 0.1667, 0.8333, 0.4998], ["Ga", 0.0, 0.0, 0.4998], ["Ga", 0.1667, 0.3333, 0.4998], ["Ga", 0.3333, 0.6667, 0.4998], ["Ga", 0.3333, 0.1667, 0.4998], ["Ga", 0.5, 0.5, 0.4998], ["Ga", 0.6667, 0.8333, 0.4998], ["Ga", 0.5, 0.0, 0.4998], ["Ga", 0.6667, 0.3333, 0.4998], ["Ga", 0.8333, 0.6667, 0.4998], ["Ga", 0.8333, 0.1667, 0.4998], ["N", 0.1667, 0.6667, 0.4858], ["N", 0.3333, 1.0, 0.4858], ["N", 0.1667, 0.1667, 0.4858], ["N", 0.3333, 0.5, 0.4858], ["N", 0.5, 0.8333, 0.4858], ["N", 0.5, 0.3333, 0.4858], ["N", 0.6667, 0.6667, 0.4858], ["N", 0.8333, 1.0, 0.4858], ["N", 0.6667, 0.1667, 0.4858], ["N", 0.8333, 0.5, 0.4858], ["N", 0.0, 0.8333, 0.4858], ["N", 1.0, 0.3333, 0.4858], ["Ga", 0.1667, 0.6667, 0.443], ["Ga", 0.3333, 1.0, 0.443], ["Ga", 0.1667, 0.1667, 0.443], ["Ga", 0.3333, 0.5, 0.443], ["Ga", 0.5, 0.8333, 0.443], ["Ga", 0.5, 0.3333, 0.443], ["Ga", 0.6667, 0.6667, 0.443], ["Ga", 0.8333, 1.0, 0.443], ["Ga", 0.6667, 0.1667, 0.443], ["Ga", 0.8333, 0.5, 0.443], ["Ga", 0.0, 0.8333, 0.443], ["Ga", 1.0, 0.3333, 0.443], ["N", 0.0, 0.5, 0.429], ["N", 0.1667, 0.8333, 0.429], ["N", 0.0, 0.0, 0.429], ["N", 0.1667, 0.3333, 0.429], ["N", 0.3333, 0.6667, 0.429], ["N", 0.3333, 0.1667, 0.429], ["N", 0.5, 0.5, 0.429], ["N", 0.6667, 0.8333, 0.429], ["N", 0.5, 0.0, 0.429], ["N", 0.6667, 0.3333, 0.429], ["N", 0.8333, 0.6667, 0.429], ["N", 0.8333, 0.1667, 0.429], ["Ga", 0.0, 0.5, 0.3862], ["Ga", 0.1667, 0.8333, 0.3862], ["Ga", 0.0, 0.0, 0.3862], ["Ga", 0.1667, 0.3333, 0.3862], ["Ga", 0.3333, 0.6667, 0.3862], ["Ga", 0.3333, 0.1667, 0.3862], ["Ga", 0.5, 0.5, 0.3862], ["Ga", 0.6667, 0.8333, 0.3862], ["Ga", 0.5, 0.0, 0.3862], ["Ga", 0.6667, 0.3333, 0.3862], ["Ga", 0.8333, 0.6667, 0.3862], ["Ga", 0.8333, 0.1667, 0.3862], ["N", 0.1667, 0.6667, 0.3722], ["N", 0.3333, 1.0, 0.3722], ["N", 0.1667, 0.1667, 0.3722], ["N", 0.3333, 0.5, 0.3722], ["N", 0.5, 0.8333, 0.3722], ["N", 0.5, 0.3333, 0.3722], ["N", 0.6667, 0.6667, 0.3722], ["N", 0.8333, 1.0, 0.3722], ["N", 0.6667, 0.1667, 0.3722], ["N", 0.8333, 0.5, 0.3722], ["N", 0.0, 0.8333, 0.3722], ["N", 1.0, 0.3333, 0.3722], ["H", 0.3333, 1.0, 0.35], ["H", 0.1667, 0.1667, 0.35], ["H", 0.3333, 0.5, 0.35], ["H", 0.5, 0.8333, 0.35], ["H", 0.6667, 0.6667, 0.35], ["H", 0.6667, 0.1667, 0.35], ["H", 0.8333, 0.5, 0.35], ["H", 0.0, 0.8333, 0.35], ["H", 1.0, 0.3333, 0.35], ["Ga", 0.9994, 0.4933, 0.9983], ["Ga", 0.1667, 0.8304, 0.0069], ["Ga", 0.002, 0.0027, 0.9993], ["Ga", 0.1682, 0.33, 0.0031], ["Ga", 0.334, 0.6647, 0.0031], ["Ga", 0.3361, 0.1662, 0.0018], ["Ga", 0.5008, 0.5006, 0.0023], ["Ga", 0.6732, 0.8357, 0.9978], ["Ga", 0.5028, 0.9954, 0.9988], ["Ga", 0.6627, 0.3279, 0.0026], ["Ga", 0.8334, 0.6612, 0.9962], ["Ga", 0.8331, 0.165, 0.9994], ["N", 0.165, 0.663, 0.0149], ["N", 0.3364, 0.9969, 0.0138], ["N", 0.1682, 0.1625, 0.0157], ["N", 0.3344, 0.4996, 0.0157], ["N", 0.5039, 0.8318, 0.0142], ["N", 0.4984, 0.3319, 0.0159], ["N", 0.6731, 0.6697, 0.0133], ["N", 0.8355, 0.9992, 0.0143], ["N", 0.6642, 0.1617, 0.0144], ["N", 0.8338, 0.4967, 0.0135], ["N", 0.9983, 0.8306, 0.0123], ["N", 0.0, 0.3303, 0.0145], ["Ga", 0.1659, 0.6644, 0.0578], ["Ga", 0.3358, 0.0011, 0.0574], ["Ga", 0.1664, 0.1657, 0.0575], ["Ga", 0.3339, 0.4998, 0.0578], ["Ga", 0.502, 0.834, 0.0566], ["Ga", 0.4999, 0.3334, 0.0578], ["Ga", 0.6685, 0.6684, 0.056], ["Ga", 0.8331, 0.9998, 0.0564], ["Ga", 0.6667, 0.1657, 0.0568], ["Ga", 0.8339, 0.5004, 0.0562], ["Ga", 0.9973, 0.8328, 0.0567], ["Ga", 0.9992, 0.3327, 0.0568], ["N", 0.0, 0.5, 0.0708], ["N", 0.1667, 0.8333, 0.0708], ["N", 0.0, 0.0, 0.0708], ["N", 0.1667, 0.3333, 0.0708], ["N", 0.3333, 0.6667, 0.0708], ["N", 0.3333, 0.1667, 0.0708], ["N", 0.5, 0.5, 0.0708], ["N", 0.6667, 0.8333, 0.0708], ["N", 0.5, 0.0, 0.0708], ["N", 0.6667, 0.3333, 0.0708], ["N", 0.8333, 0.6667, 0.0708], ["N", 0.8333, 0.1667, 0.0708], ["Ga", 0.0, 0.5, 0.1135], ["Ga", 0.1667, 0.8333, 0.1135], ["Ga", 0.0, 0.0, 0.1135], ["Ga", 0.1667, 0.3333, 0.1135], ["Ga", 0.3333, 0.6667, 0.1135], ["Ga", 0.3333, 0.1667, 0.1135], ["Ga", 0.5, 0.5, 0.1135], ["Ga", 0.6667, 0.8333, 0.1135], ["Ga", 0.5, 0.0, 0.1135], ["Ga", 0.6667, 0.3333, 0.1135], ["Ga", 0.8333, 0.6667, 0.1135], ["Ga", 0.8333, 0.1667, 0.1135], ["N", 0.1667, 0.6667, 0.1275], ["N", 0.3333, 1.0, 0.1275], ["N", 0.1667, 0.1667, 0.1275], ["N", 0.3333, 0.5, 0.1275], ["N", 0.5, 0.8333, 0.1275], ["N", 0.5, 0.3333, 0.1275], ["N", 0.6667, 0.6667, 0.1275], ["N", 0.8333, 1.0, 0.1275], ["N", 0.6667, 0.1667, 0.1275], ["N", 0.8333, 0.5, 0.1275], ["N", 0.0, 0.8333, 0.1275], ["N", 1.0, 0.3333, 0.1275], ["Ga", 0.1667, 0.6667, 0.1703], ["Ga", 0.3333, 1.0, 0.1703], ["Ga", 0.1667, 0.1667, 0.1703], ["Ga", 0.3333, 0.5, 0.1703], ["Ga", 0.5, 0.8333, 0.1703], ["Ga", 0.5, 0.3333, 0.1703], ["Ga", 0.6667, 0.6667, 0.1703], ["Ga", 0.8333, 1.0, 0.1703], ["Ga", 0.6667, 0.1667, 0.1703], ["Ga", 0.8333, 0.5, 0.1703], ["Ga", 0.0, 0.8333, 0.1703], ["Ga", 1.0, 0.3333, 0.1703], ["N", 0.0, 0.5, 0.1843], ["N", 0.1667, 0.8333, 0.1843], ["N", 0.0, 0.0, 0.1843], ["N", 0.1667, 0.3333, 0.1843], ["N", 0.3333, 0.6667, 0.1843], ["N", 0.3333, 0.1667, 0.1843], ["N", 0.5, 0.5, 0.1843], ["N", 0.6667, 0.8333, 0.1843], ["N", 0.5, 0.0, 0.1843], ["N", 0.6667, 0.3333, 0.1843], ["N", 0.8333, 0.6667, 0.1843], ["N", 0.8333, 0.1667, 0.1843], ["Ga", 0.0, 0.5, 0.2271], ["Ga", 0.1667, 0.8333, 0.2271], ["Ga", 0.0, 0.0, 0.2271], ["Ga", 0.1667, 0.3333, 0.2271], ["Ga", 0.3333, 0.6667, 0.2271], ["Ga", 0.3333, 0.1667, 0.2271], ["Ga", 0.5, 0.5, 0.2271], ["Ga", 0.6667, 0.8333, 0.2271], ["Ga", 0.5, 0.0, 0.2271], ["Ga", 0.6667, 0.3333, 0.2271], ["Ga", 0.8333, 0.6667, 0.2271], ["Ga", 0.8333, 0.1667, 0.2271], ["N", 0.1667, 0.6667, 0.2411], ["N", 0.3333, 1.0, 0.2411], ["N", 0.1667, 0.1667, 0.2411], ["N", 0.3333, 0.5, 0.2411], ["N", 0.5, 0.8333, 0.2411], ["N", 0.5, 0.3333, 0.2411], ["N", 0.6667, 0.6667, 0.2411], ["N", 0.8333, 1.0, 0.2411], ["N", 0.6667, 0.1667, 0.2411], ["N", 0.8333, 0.5, 0.2411], ["N", 0.0, 0.8333, 0.2411], ["N", 1.0, 0.3333, 0.2411], ["H", 0.3333, 1.0, 0.2634], ["H", 0.1667, 0.1667, 0.2634], ["H", 0.3333, 0.5, 0.2634], ["H", 0.5, 0.8333, 0.2634], ["H", 0.6667, 0.6667, 0.2634], ["H", 0.6667, 0.1667, 0.2634], ["H", 0.8333, 0.5, 0.2634], ["H", 0.0, 0.8333, 0.2634], ["H", 1.0, 0.3333, 0.2634], ["O", 0.2208, 0.9912, 0.7227], ["Ta", 0.4789, 0.849, 0.8629], ["O", 0.6604, 0.9788, 0.8497], ["O", 0.1383, 0.3364, 0.7011], ["Ta", 0.7919, 0.1833, 0.8634], ["N", 0.7873, 0.412, 0.9176], ["O", 0.2133, 0.4356, 0.8787], ["Ta", 0.9946, 0.1315, 0.8222], ["O", 0.9102, 0.036, 0.7177], ["O", 0.1436, 0.824, 0.6544], ["O", 0.3977, 0.3542, 0.7877], ["O", 0.4673, 0.4731, 0.6546], ["Ta", 0.73, 0.0304, 0.785], ["O", 0.4408, 0.6267, 0.9169], ["Y", 0.1543, 0.5778, 0.8581], ["N", 0.6605, 0.3247, 0.6548], ["O", 0.783, 0.484, 0.7214], ["Ta", 0.4997, 0.8056, 0.9407], ["O", 0.1356, 0.6608, 0.7113], ["N", 0.1637, 0.3444, 0.6488], ["O", 0.9011, 0.3835, 0.8617], ["O", 0.2057, 0.3347, 0.9639], ["Ta", 0.5623, 0.6864, 0.7412], ["Y", 0.322, 0.9148, 0.8028], ["O", 0.9015, 0.6656, 0.8859], ["O", 0.2782, 0.7606, 0.766], ["O", 0.8335, 0.4348, 0.78], ["Ta", 0.7463, 0.3137, 0.7353], ["N", 0.875, 0.2924, 0.7044], ["O", 0.9877, 0.8468, 0.7004], ["O", 0.6517, 0.8328, 0.6587], ["Ta", 0.8712, 0.0521, 0.9351], ["N", 0.4333, 0.715, 0.7147], ["N", 0.8782, 0.9797, 0.7966], ["N", 0.375, 0.5587, 0.7598], ["Y", 0.6447, 0.4797, 0.6864], ["O", 0.3133, 0.3494, 0.9127], ["N", 0.1492, 0.1909, 0.7478], ["O", 0.3237, 0.1036, 0.7874], ["O", 0.6511, 0.8563, 0.7603], ["Ta", 0.2431, 0.3633, 0.7716], ["O", 0.5822, 0.4662, 0.9031], ["N", 0.0279, 0.5075, 0.9582], ["O", 0.6197, 0.3049, 0.9626], ["N", 0.1197, 0.3143, 0.8049], ["O", 0.4152, 0.3535, 0.7083], ["Ta", 0.178, 0.2368, 0.8789], ["Ta", 0.9314, 0.8191, 0.803], ["O", 0.3084, 0.8139, 0.8462], ["Ta", 0.68, 0.1877, 0.6737], ["O", 0.2989, 0.1806, 0.6552], ["Ta", 0.956, 0.5717, 0.929], ["Ta", 0.3732, 0.2179, 0.8229], ["O", 0.0684, 0.5353, 0.8138], ["O", 0.9458, 0.9673, 0.652], ["O", 0.6471, 0.6407, 0.8659], ["O", 0.3405, 0.6723, 0.9626], ["Ta", 0.0098, 0.3528, 0.6684], ["O", 0.115, 0.6053, 0.9037], ["Ta", 0.671, 0.463, 0.7885], ["Ta", 0.8274, 0.78, 0.8761], ["N", 0.0923, 0.4257, 0.7549], ["Ta", 0.6554, 0.4723, 0.9415], ["N", 0.3438, 0.6884, 0.653], ["Ta", 0.042, 0.9813, 0.734], ["Ta", 0.1718, 0.83, 0.6939], ["O", 0.3221, 0.1502, 0.9617], ["Ta", 0.2573, 0.6295, 0.7401], ["Y", 0.6572, 0.1712, 0.9296], ["O", 0.4966, 0.9728, 0.958], ["O", 0.3623, 0.9015, 0.6934], ["O", 0.4069, 0.0916, 0.839], ["N", 0.8265, 0.1915, 0.759], ["N", 0.8478, 0.1968, 0.6522], ["O", 0.5928, 0.2956, 0.7643], ["O", 0.8054, 0.6266, 0.8121], ["N", 0.6767, 0.8581, 0.9555], ["N", 0.7945, 0.6654, 0.6556], ["Ta", 0.973, 0.3788, 0.7919], ["O", 0.6427, 0.2056, 0.8762], ["O", 0.6324, 0.5766, 0.7646], ["Y", 0.395, 0.1914, 0.7403], ["O", 0.1806, 0.0932, 0.9011], ["O", 0.8314, 0.889, 0.906], ["O", 0.5859, 0.3695, 0.8245], ["O", 0.0098, 0.5049, 0.6518], ["Y", 0.7287, 0.4378, 0.8702], ["Ta", 0.8214, 0.8198, 0.6757], ["N", 0.8346, 0.6282, 0.9546], ["N", 0.5903, 0.1952, 0.7117], ["O", 0.5282, 0.5009, 0.963], ["O", 0.9176, 0.8963, 0.8444], ["O", 0.5483, 0.0137, 0.6538], ["N", 0.8187, 0.1568, 0.9588], ["O", 0.6783, 0.6936, 0.7082], ["O", 0.4942, 0.8912, 0.9035], ["O", 0.5543, 0.9937, 0.795], ["O", 0.3764, 0.3491, 0.8588], ["Ta", 0.4707, 0.8164, 0.6763], ["O", 0.0493, 0.2177, 0.9167], ["Y", 0.1964, 0.4788, 0.9306], ["Ta", 0.3022, 0.3328, 0.6727], ["Ta", 0.4469, 0.5238, 0.8834], ["N", 0.4285, 0.6636, 0.8597], ["N", 0.9641, 0.8474, 0.7619], ["O", 0.1002, 0.848, 0.8136], ["O", 0.9819, 0.1689, 0.8636], ["Ta", 0.9838, 0.2305, 0.7297], ["N", 0.848, 0.193, 0.8175], ["Ta", 0.1932, 0.1769, 0.9406], ["N", 0.0167, 0.0368, 0.9585], ["O", 0.7856, 0.1096, 0.9022], ["O", 0.175, 0.1455, 0.8386]]}, "structure_after_r2scan": {"lattice_angstrom": [[9.567, 5.524, 0.0], [-9.567, 5.524, 0.0], [0.0, 0.0, 45.746]], "sites_fractional": [["Ga", 0.9992, 0.5037, 0.6111], ["Ga", 0.1633, 0.832, 0.6141], ["Ga", 0.9939, 0.998, 0.613], ["Ga", 0.1645, 0.3345, 0.6088], ["Ga", 0.3298, 0.6664, 0.613], ["Ga", 0.3279, 0.1677, 0.6143], ["Ga", 0.4956, 0.5008, 0.6131], ["Ga", 0.6638, 0.8351, 0.615], ["Ga", 0.5037, 0.0024, 0.6127], ["Ga", 0.6658, 0.3351, 0.6135], ["Ga", 0.8299, 0.666, 0.6148], ["Ga", 0.8337, 0.1697, 0.6117], ["N", 0.1661, 0.6702, 0.5986], ["N", 0.3333, 0.002, 0.6016], ["N", 0.1617, 0.1622, 0.5986], ["N", 0.3342, 0.5036, 0.5978], ["N", 0.5003, 0.8353, 0.5992], ["N", 0.4962, 0.3331, 0.6], ["N", 0.6627, 0.6682, 0.6002], ["N", 0.828, 0.9992, 0.5991], ["N", 0.6653, 0.1691, 0.5984], ["N", 0.8307, 0.5022, 0.5992], ["N", 0.9973, 0.8319, 0.5997], ["N", 0.9979, 0.3365, 0.5968], ["Ga", 0.167, 0.6674, 0.5564], ["Ga", 0.3334, 0.0003, 0.5575], ["Ga", 0.1659, 0.1651, 0.5563], ["Ga", 0.3344, 0.5015, 0.5559], ["Ga", 0.5009, 0.8337, 0.5568], ["Ga", 0.4995, 0.3332, 0.5571], ["Ga", 0.6663, 0.6673, 0.5573], ["Ga", 0.8322, 0.9995, 0.5567], ["Ga", 0.6666, 0.1672, 0.5563], ["Ga", 0.8328, 0.5006, 0.5567], ["Ga", 0.9994, 0.8326, 0.5571], ["Ga", 0.9992, 0.3337, 0.5553], ["N", 0.0, 0.5, 0.5426], ["N", 0.1667, 0.8333, 0.5426], ["N", 0.0, 0.0, 0.5426], ["N", 0.1667, 0.3333, 0.5426], ["N", 0.3333, 0.6667, 0.5426], ["N", 0.3333, 0.1667, 0.5426], ["N", 0.5, 0.5, 0.5426], ["N", 0.6667, 0.8333, 0.5426], ["N", 0.5, 0.0, 0.5426], ["N", 0.6667, 0.3333, 0.5426], ["N", 0.8333, 0.6667, 0.5426], ["N", 0.8333, 0.1667, 0.5426], ["Ga", 0.0, 0.5, 0.4998], ["Ga", 0.1667, 0.8333, 0.4998], ["Ga", 0.0, 0.0, 0.4998], ["Ga", 0.1667, 0.3333, 0.4998], ["Ga", 0.3333, 0.6667, 0.4998], ["Ga", 0.3333, 0.1667, 0.4998], ["Ga", 0.5, 0.5, 0.4998], ["Ga", 0.6667, 0.8333, 0.4998], ["Ga", 0.5, 0.0, 0.4998], ["Ga", 0.6667, 0.3333, 0.4998], ["Ga", 0.8333, 0.6667, 0.4998], ["Ga", 0.8333, 0.1667, 0.4998], ["N", 0.1667, 0.6667, 0.4858], ["N", 0.3333, 1.0, 0.4858], ["N", 0.1667, 0.1667, 0.4858], ["N", 0.3333, 0.5, 0.4858], ["N", 0.5, 0.8333, 0.4858], ["N", 0.5, 0.3333, 0.4858], ["N", 0.6667, 0.6667, 0.4858], ["N", 0.8333, 1.0, 0.4858], ["N", 0.6667, 0.1667, 0.4858], ["N", 0.8333, 0.5, 0.4858], ["N", 0.0, 0.8333, 0.4858], ["N", 1.0, 0.3333, 0.4858], ["Ga", 0.1667, 0.6667, 0.443], ["Ga", 0.3333, 1.0, 0.443], ["Ga", 0.1667, 0.1667, 0.443], ["Ga", 0.3333, 0.5, 0.443], ["Ga", 0.5, 0.8333, 0.443], ["Ga", 0.5, 0.3333, 0.443], ["Ga", 0.6667, 0.6667, 0.443], ["Ga", 0.8333, 1.0, 0.443], ["Ga", 0.6667, 0.1667, 0.443], ["Ga", 0.8333, 0.5, 0.443], ["Ga", 0.0, 0.8333, 0.443], ["Ga", 1.0, 0.3333, 0.443], ["N", 0.0, 0.5, 0.429], ["N", 0.1667, 0.8333, 0.429], ["N", 0.0, 0.0, 0.429], ["N", 0.1667, 0.3333, 0.429], ["N", 0.3333, 0.6667, 0.429], ["N", 0.3333, 0.1667, 0.429], ["N", 0.5, 0.5, 0.429], ["N", 0.6667, 0.8333, 0.429], ["N", 0.5, 0.0, 0.429], ["N", 0.6667, 0.3333, 0.429], ["N", 0.8333, 0.6667, 0.429], ["N", 0.8333, 0.1667, 0.429], ["Ga", 0.0, 0.5, 0.3862], ["Ga", 0.1667, 0.8333, 0.3862], ["Ga", 0.0, 0.0, 0.3862], ["Ga", 0.1667, 0.3333, 0.3862], ["Ga", 0.3333, 0.6667, 0.3862], ["Ga", 0.3333, 0.1667, 0.3862], ["Ga", 0.5, 0.5, 0.3862], ["Ga", 0.6667, 0.8333, 0.3862], ["Ga", 0.5, 0.0, 0.3862], ["Ga", 0.6667, 0.3333, 0.3862], ["Ga", 0.8333, 0.6667, 0.3862], ["Ga", 0.8333, 0.1667, 0.3862], ["N", 0.1667, 0.6667, 0.3722], ["N", 0.3333, 1.0, 0.3722], ["N", 0.1667, 0.1667, 0.3722], ["N", 0.3333, 0.5, 0.3722], ["N", 0.5, 0.8333, 0.3722], ["N", 0.5, 0.3333, 0.3722], ["N", 0.6667, 0.6667, 0.3722], ["N", 0.8333, 1.0, 0.3722], ["N", 0.6667, 0.1667, 0.3722], ["N", 0.8333, 0.5, 0.3722], ["N", 0.0, 0.8333, 0.3722], ["N", 1.0, 0.3333, 0.3722], ["H", 0.3333, 1.0, 0.35], ["H", 0.1667, 0.1667, 0.35], ["H", 0.3333, 0.5, 0.35], ["H", 0.5, 0.8333, 0.35], ["H", 0.6667, 0.6667, 0.35], ["H", 0.6667, 0.1667, 0.35], ["H", 0.8333, 0.5, 0.35], ["H", 0.0, 0.8333, 0.35], ["H", 1.0, 0.3333, 0.35], ["Ga", 0.0008, 0.4944, 0.9978], ["Ga", 0.1683, 0.8319, 0.0068], ["Ga", 0.0034, 0.0044, 0.9987], ["Ga", 0.1705, 0.3319, 0.0028], ["Ga", 0.3358, 0.6668, 0.0026], ["Ga", 0.3371, 0.1669, 0.0017], ["Ga", 0.5027, 0.5016, 0.0021], ["Ga", 0.6747, 0.8368, 0.9975], ["Ga", 0.504, 0.9967, 0.9985], ["Ga", 0.6637, 0.3286, 0.0023], ["Ga", 0.8354, 0.6619, 0.9961], ["Ga", 0.8339, 0.1658, 0.999], ["N", 0.1666, 0.6643, 0.0147], ["N", 0.338, 0.9982, 0.0139], ["N", 0.1695, 0.1639, 0.0155], ["N", 0.3367, 0.5018, 0.0155], ["N", 0.5055, 0.8335, 0.0141], ["N", 0.4997, 0.3328, 0.0157], ["N", 0.6749, 0.6708, 0.0131], ["N", 0.8368, 0.0004, 0.014], ["N", 0.6653, 0.1628, 0.0143], ["N", 0.8351, 0.4972, 0.0133], ["N", 0.9997, 0.8321, 0.0122], ["N", 0.0017, 0.3311, 0.0142], ["Ga", 0.1661, 0.6643, 0.0575], ["Ga", 0.3361, 0.0013, 0.0573], ["Ga", 0.1664, 0.1659, 0.0573], ["Ga", 0.3341, 0.5, 0.0576], ["Ga", 0.5022, 0.8343, 0.0564], ["Ga", 0.5001, 0.3336, 0.0576], ["Ga", 0.6688, 0.6687, 0.0558], ["Ga", 0.8332, 1.0, 0.0561], ["Ga", 0.6668, 0.1658, 0.0566], ["Ga", 0.834, 0.5004, 0.056], ["Ga", 0.9972, 0.833, 0.0565], ["Ga", 0.9993, 0.3327, 0.0565], ["N", 0.0, 0.5, 0.0708], ["N", 0.1667, 0.8333, 0.0708], ["N", 0.0, 0.0, 0.0708], ["N", 0.1667, 0.3333, 0.0708], ["N", 0.3333, 0.6667, 0.0708], ["N", 0.3333, 0.1667, 0.0708], ["N", 0.5, 0.5, 0.0708], ["N", 0.6667, 0.8333, 0.0708], ["N", 0.5, 0.0, 0.0708], ["N", 0.6667, 0.3333, 0.0708], ["N", 0.8333, 0.6667, 0.0708], ["N", 0.8333, 0.1667, 0.0708], ["Ga", 0.0, 0.5, 0.1135], ["Ga", 0.1667, 0.8333, 0.1135], ["Ga", 0.0, 0.0, 0.1135], ["Ga", 0.1667, 0.3333, 0.1135], ["Ga", 0.3333, 0.6667, 0.1135], ["Ga", 0.3333, 0.1667, 0.1135], ["Ga", 0.5, 0.5, 0.1135], ["Ga", 0.6667, 0.8333, 0.1135], ["Ga", 0.5, 0.0, 0.1135], ["Ga", 0.6667, 0.3333, 0.1135], ["Ga", 0.8333, 0.6667, 0.1135], ["Ga", 0.8333, 0.1667, 0.1135], ["N", 0.1667, 0.6667, 0.1275], ["N", 0.3333, 1.0, 0.1275], ["N", 0.1667, 0.1667, 0.1275], ["N", 0.3333, 0.5, 0.1275], ["N", 0.5, 0.8333, 0.1275], ["N", 0.5, 0.3333, 0.1275], ["N", 0.6667, 0.6667, 0.1275], ["N", 0.8333, 1.0, 0.1275], ["N", 0.6667, 0.1667, 0.1275], ["N", 0.8333, 0.5, 0.1275], ["N", 0.0, 0.8333, 0.1275], ["N", 1.0, 0.3333, 0.1275], ["Ga", 0.1667, 0.6667, 0.1703], ["Ga", 0.3333, 1.0, 0.1703], ["Ga", 0.1667, 0.1667, 0.1703], ["Ga", 0.3333, 0.5, 0.1703], ["Ga", 0.5, 0.8333, 0.1703], ["Ga", 0.5, 0.3333, 0.1703], ["Ga", 0.6667, 0.6667, 0.1703], ["Ga", 0.8333, 1.0, 0.1703], ["Ga", 0.6667, 0.1667, 0.1703], ["Ga", 0.8333, 0.5, 0.1703], ["Ga", 0.0, 0.8333, 0.1703], ["Ga", 1.0, 0.3333, 0.1703], ["N", 0.0, 0.5, 0.1843], ["N", 0.1667, 0.8333, 0.1843], ["N", 0.0, 0.0, 0.1843], ["N", 0.1667, 0.3333, 0.1843], ["N", 0.3333, 0.6667, 0.1843], ["N", 0.3333, 0.1667, 0.1843], ["N", 0.5, 0.5, 0.1843], ["N", 0.6667, 0.8333, 0.1843], ["N", 0.5, 0.0, 0.1843], ["N", 0.6667, 0.3333, 0.1843], ["N", 0.8333, 0.6667, 0.1843], ["N", 0.8333, 0.1667, 0.1843], ["Ga", 0.0, 0.5, 0.2271], ["Ga", 0.1667, 0.8333, 0.2271], ["Ga", 0.0, 0.0, 0.2271], ["Ga", 0.1667, 0.3333, 0.2271], ["Ga", 0.3333, 0.6667, 0.2271], ["Ga", 0.3333, 0.1667, 0.2271], ["Ga", 0.5, 0.5, 0.2271], ["Ga", 0.6667, 0.8333, 0.2271], ["Ga", 0.5, 0.0, 0.2271], ["Ga", 0.6667, 0.3333, 0.2271], ["Ga", 0.8333, 0.6667, 0.2271], ["Ga", 0.8333, 0.1667, 0.2271], ["N", 0.1667, 0.6667, 0.2411], ["N", 0.3333, 1.0, 0.2411], ["N", 0.1667, 0.1667, 0.2411], ["N", 0.3333, 0.5, 0.2411], ["N", 0.5, 0.8333, 0.2411], ["N", 0.5, 0.3333, 0.2411], ["N", 0.6667, 0.6667, 0.2411], ["N", 0.8333, 1.0, 0.2411], ["N", 0.6667, 0.1667, 0.2411], ["N", 0.8333, 0.5, 0.2411], ["N", 0.0, 0.8333, 0.2411], ["N", 1.0, 0.3333, 0.2411], ["H", 0.3333, 1.0, 0.2634], ["H", 0.1667, 0.1667, 0.2634], ["H", 0.3333, 0.5, 0.2634], ["H", 0.5, 0.8333, 0.2634], ["H", 0.6667, 0.6667, 0.2634], ["H", 0.6667, 0.1667, 0.2634], ["H", 0.8333, 0.5, 0.2634], ["H", 0.0, 0.8333, 0.2634], ["H", 1.0, 0.3333, 0.2634], ["O", 0.2259, 0.99, 0.7229], ["Ta", 0.4873, 0.8573, 0.862], ["O", 0.6742, 0.984, 0.8505], ["O", 0.1428, 0.3387, 0.7012], ["Ta", 0.799, 0.1895, 0.8629], ["N", 0.7901, 0.416, 0.917], ["O", 0.2226, 0.4409, 0.8783], ["Ta", 0.9985, 0.1291, 0.8226], ["O", 0.9172, 0.0378, 0.7175], ["O", 0.1514, 0.8272, 0.6544], ["O", 0.4026, 0.3522, 0.787], ["O", 0.4692, 0.4739, 0.6545], ["Ta", 0.7347, 0.032, 0.7858], ["O", 0.4464, 0.6301, 0.9165], ["Y", 0.1615, 0.5838, 0.8577], ["N", 0.6626, 0.3241, 0.6547], ["O", 0.7908, 0.4868, 0.7216], ["Ta", 0.5028, 0.8085, 0.9401], ["O", 0.1419, 0.6579, 0.7104], ["N", 0.1666, 0.345, 0.649], ["O", 0.9065, 0.3902, 0.8604], ["O", 0.2105, 0.3382, 0.9638], ["Ta", 0.5668, 0.6873, 0.7412], ["Y", 0.3234, 0.9105, 0.8024], ["O", 0.9069, 0.6712, 0.8859], ["O", 0.2798, 0.7588, 0.7655], ["O", 0.8393, 0.4328, 0.7793], ["Ta", 0.7543, 0.3158, 0.7355], ["N", 0.8814, 0.2944, 0.7048], ["O", 0.9938, 0.8475, 0.6998], ["O", 0.6554, 0.8329, 0.6582], ["Ta", 0.875, 0.0559, 0.9346], ["N", 0.4362, 0.7124, 0.7145], ["N", 0.8826, 0.981, 0.7961], ["N", 0.3794, 0.557, 0.7591], ["Y", 0.6483, 0.4775, 0.6874], ["O", 0.3194, 0.3534, 0.9127], ["N", 0.156, 0.1884, 0.7477], ["O", 0.3324, 0.1029, 0.7876], ["O", 0.6539, 0.8565, 0.7605], ["Ta", 0.2473, 0.362, 0.7713], ["O", 0.5882, 0.4715, 0.903], ["N", 0.0324, 0.509, 0.9579], ["O", 0.6238, 0.3065, 0.9623], ["N", 0.1211, 0.308, 0.8041], ["O", 0.4214, 0.3567, 0.7085], ["Ta", 0.1853, 0.2414, 0.8786], ["Ta", 0.9348, 0.819, 0.8021], ["O", 0.3116, 0.8126, 0.8457], ["Ta", 0.6825, 0.1883, 0.6737], ["O", 0.3019, 0.1835, 0.6552], ["Ta", 0.9596, 0.5727, 0.9286], ["Ta", 0.3804, 0.2173, 0.8229], ["O", 0.0802, 0.5381, 0.8131], ["O", 0.9465, 0.9657, 0.6518], ["O", 0.6541, 0.6393, 0.8645], ["O", 0.3443, 0.6757, 0.9622], ["Ta", 0.0133, 0.3544, 0.6686], ["O", 0.1189, 0.6059, 0.9035], ["Ta", 0.6764, 0.4631, 0.788], ["Ta", 0.8316, 0.7835, 0.8757], ["N", 0.0967, 0.4237, 0.7549], ["Ta", 0.6599, 0.4747, 0.9413], ["N", 0.3462, 0.6899, 0.6531], ["Ta", 0.0473, 0.9803, 0.7336], ["Ta", 0.1781, 0.8294, 0.6939], ["O", 0.3239, 0.1501, 0.9617], ["Ta", 0.2594, 0.6265, 0.7401], ["Y", 0.6585, 0.173, 0.9288], ["O", 0.4993, 0.9751, 0.9577], ["O", 0.3695, 0.9035, 0.6937], ["O", 0.4106, 0.0902, 0.8397], ["N", 0.8299, 0.1899, 0.7587], ["N", 0.8507, 0.1976, 0.6524], ["O", 0.5991, 0.2947, 0.7641], ["O", 0.8107, 0.6252, 0.8115], ["N", 0.6793, 0.8607, 0.9553], ["N", 0.7975, 0.6631, 0.6556], ["Ta", 0.9799, 0.379, 0.7924], ["O", 0.6485, 0.2105, 0.8753], ["O", 0.6375, 0.5756, 0.7639], ["Y", 0.3996, 0.1931, 0.7407], ["O", 0.1881, 0.0988, 0.9011], ["O", 0.8306, 0.8924, 0.9053], ["O", 0.5907, 0.3673, 0.824], ["O", 0.0125, 0.5049, 0.6515], ["Y", 0.733, 0.4439, 0.8693], ["Ta", 0.8252, 0.8174, 0.6757], ["N", 0.8397, 0.63, 0.9544], ["N", 0.5971, 0.1986, 0.7116], ["O", 0.5336, 0.503, 0.963], ["O", 0.9241, 0.8992, 0.844], ["O", 0.5519, 0.0131, 0.6537], ["N", 0.8177, 0.1559, 0.9585], ["O", 0.6834, 0.6958, 0.7079], ["O", 0.5006, 0.895, 0.9028], ["O", 0.5566, 0.9864, 0.7967], ["O", 0.3836, 0.3531, 0.8585], ["Ta", 0.4746, 0.8158, 0.6764], ["O", 0.0559, 0.2224, 0.9169], ["Y", 0.2022, 0.4815, 0.9302], ["Ta", 0.3061, 0.3348, 0.6732], ["Ta", 0.4538, 0.5282, 0.8829], ["N", 0.4421, 0.6734, 0.8597], ["N", 0.9661, 0.8426, 0.7611], ["O", 0.1042, 0.8508, 0.8127], ["O", 0.9899, 0.1761, 0.8636], ["Ta", 0.9872, 0.2306, 0.7298], ["N", 0.8524, 0.1936, 0.8173], ["Ta", 0.1985, 0.1809, 0.9405], ["N", 0.0195, 0.0386, 0.9578], ["O", 0.795, 0.1202, 0.9021], ["O", 0.1824, 0.1485, 0.8387]]}, "definitions": "The barrier for holes is the channel's valence edge less the insulator's, and that for electrons is the insulator's conduction edge less the channel's. By our own rule, the glass's valence edge passes over one filled level for every 20 anions, which in oxides usually puts it 0.2 to 0.7 eV under the highest, and with nitrogen can put it further. Its conduction edge passes over up to as many empty levels that are spread over fewer than ten atoms.", "run_times": ["r²SCAN and HSE06 on the channel's crystal (4 atoms): 11 s on 16 vCPUs (Intel Xeon).", "melt, quench and vibrations of the glass with PET-MAD, 6 runs (105 atoms): 1,091 to 4,644 s each on 4 vCPUs (AMD EPYC, Intel Xeon).", "r²SCAN relaxation of the glass in the DFT code, 6 runs (105 atoms): 288 to 710 s each on 16 vCPUs (Intel Xeon).", "levels of the glass in the DFT code, once with HSE06 and twice with dielectric-dependent PBE0, 6 runs (105 atoms): 411 to 767 s each on 16 vCPUs (Intel Xeon).", "melt and quench of the insulator on the channel with PET-MAD, 10 runs (281 atoms): 722 to 2,167 s each on 16 vCPUs (AMD EPYC, Intel Xeon).", "r²SCAN relaxation of the stack in the DFT code, 10 runs (371 atoms): 371 to 857 s each on 16 vCPUs (Intel Xeon)."]}